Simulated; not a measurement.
{"what": "The passage of one Pt atom through graphene with a four-atom hole (one C and its three neighbours) whose 6 rim atoms each carry one H.", "series": ["Metals through graphene with a four-atom hole (one C and its three neighbours) whose 6 rim atoms each carry one H (the metal changes)", "Pt through openings in graphene (the opening changes)"], "method": "Plane-wave PAW DFT in our DFT code, with a smooth cutoff about 570 eV, Gaussian smearing of 0.05 eV, a dipole correction and a search for lower electronic states at each minimum and top. Structures, and every value that names no other method, are from r²SCAN+rVV10 on a shifted 2×2 k-mesh, at its own lattice constant. The values of HSE06+rVV10, rev-vdW-DF2, RPBE are single points at those structures, and not their own minima or saddles. HSE06's rVV10 has our DFT code's own fitted damping. RPBE has no dispersion. Each value under energies includes the change that r²SCAN+rVV10 gave on a shifted 4×4 k-mesh. The periodic cell is neutral, with one guest, and the sheet free-standing, with no substrate, metal film or field. Energies are static, with no zero-point or thermal terms, and with collinear spin and no spin–orbit coupling.", "search": "The learned potential PET-MAD-S 1.6 proposed the structures: it dropped the atom on up to ten spots of each face (or of one, where they're alike) and put it at 16 random places in the sheet, all within 3.0 Å of the defect's middle, and relaxed 4 ways through, of which 2 had their minima relaxed in DFT. The minima and tops given here were then relaxed in r²SCAN+rVV10, with every atom free and the cell fixed, the tops by a climbing elastic band. The atom was also dropped into the widest channel, and straight over the potential's best landing, in r²SCAN+rVV10 itself. The path is the lowest over all those hops, which may be joined through copies by symmetry. Hops that looked far lower than the highest weren't climbed. No path was tried on which the atom stays behind in place of one of the sheet's, so a lower route may exist.", "lab_check": "The barriers are unchecked, as we found no measured one for a metal's passage through a known opening. Against related measurements, mostly on supported sheets or bulk crystals, r²SCAN+rVV10 missed two of our marks. Taking a top under the free atom's energy plus 0.3 eV as passable, it gave 4 of 5 reported outcomes (3 of them inferred with DFT's help), but not the only one that was blocked, Au at bilayer silica. For K on graphene it gave a binding 46% (0.46 eV) stronger, and a height just over 7% lower, than those on graphite, against marks of 25% and 7%. It met our marks on 6 bond lengths in graphene's holes (1.2% off on average; 4 are EXAFS fits of N-doped carbon powders) and on adatoms' sites and magnetism (5 of 6 right, but not Co's site).", "known_errors": "The search can miss a lower path or minimum. A second one, with other random starts and twice the effort, moved 5 of 58 random cases' barriers by over 0.1 eV: one down by 0.4 eV (53%), and four up by 8 to 14%. Another learned potential led DFT to a barrier over 0.1 eV lower in 2 of 27 (by 4 to 5%), and to such a deeper minimum in 1 of 28 (by 7% of its binding). Cells about twice as large moved 10 barriers by 0.05 eV on average (1.5% of their mean, but 45% of the smallest), and their binding energies by up to 7%, though the cases that depend most on the k-mesh weren't among them. In 4 cases VASP, on the same structures, differed by up to 0.02 eV in the barrier (at most 8%) and up to 0.13 eV in the binding energy (29% of that one).", "definitions": "A minimum counts if the guest has pulled none of the sheet's atoms from its place and lies within 3.8 Å of the defect's axis, or else only where no other was found. A landing is the lowest such one that an atom dropped from that side relaxed into, which can lie within the sheet, or at which the proposed paths stopped at over 0.5 Å from the middle on that side, if the way from there has the same top. A barrier is the path's top over that landing, so it leaves out the energy to get away again afterwards. The binding energy is the free atom's and the empty sheet's, less that of the deepest minimum that counts, which needn't lie on the path. A height is over the sheet's middle plane, as that lies about the atom. The solid metal is fcc Pt.", "empty_sheet": {"cell": "C68H6", "unstrained_lattice_constant_A": 2.455, "faces_are_alike": true, "widest_straight_channel_radius_to_the_nuclei_A": 1.66, "buckling_A": 1.85, "cell_moment_muB": {"r²SCAN+rVV10": 2.0, "HSE06+rVV10": 2.0, "rev-vdW-DF2": 2.0, "RPBE": 2.0}, "work_function_of_the_upper_face_eV": 4.23, "about": "This is the lowest form that was found from starts near the plain cut. One whose atoms have hopped to other sites could be lower.", "largest_move_as_the_opening_relaxed_A": 1.59}, "free_atom_moment_muB": {"r²SCAN+rVV10": 2.0, "HSE06+rVV10": 2.0, "rev-vdW-DF2": 2.0, "RPBE": 2.0}, "outcome": "In r²SCAN+rVV10 the opening holds the atom 1.6 eV more tightly than the perfect sheet does, so getting away costs more than passing.", "energies": {"barrier_from_above_eV": {"r²SCAN+rVV10": 0.92, "HSE06+rVV10": 0.98, "rev-vdW-DF2": 0.84, "RPBE": 0.8}, "binding_energy_eV": {"r²SCAN+rVV10": 3.4, "HSE06+rVV10": 3.2, "rev-vdW-DF2": 3.5, "RPBE": 2.5}, "top_over_the_free_atom_eV": {"r²SCAN+rVV10": -2.48, "HSE06+rVV10": -2.22, "rev-vdW-DF2": -2.67, "RPBE": -1.7}, "deepest_minimum_over_the_solid_metal_eV": {"r²SCAN+rVV10": 2.71}, "top_over_the_solid_metal_eV": {"r²SCAN+rVV10": 3.63}, "deepest_minimum_over_an_adatom_on_the_perfect_sheet_eV": {"r²SCAN+rVV10": -1.65, "HSE06+rVV10": -1.6, "rev-vdW-DF2": -1.64, "RPBE": -1.41}, "top_over_an_adatom_on_the_perfect_sheet_eV": {"r²SCAN+rVV10": -0.73, "HSE06+rVV10": -0.62, "rev-vdW-DF2": -0.81, "RPBE": -0.61}}, "agreement": {"barrier_from_above": "The 4 functionals span 0.18 eV (20% of r²SCAN+rVV10's value), and agree on the sign.", "binding_energy": "The 4 functionals span 1.00 eV (29% of r²SCAN+rVV10's value), and agree on the sign.", "top_over_the_free_atom": "The 4 functionals span 0.97 eV (39% of r²SCAN+rVV10's value), and agree on the sign."}, "rates": {"about": "log₁₀ of the passages a second of an atom at the upper landing, by Arrhenius's law with an assumed, and not calculated, attempt frequency of 10¹³ per second. It leaves out getting away on the far side, and the atom's leaving by easier ways.", "at_100_C": {"r²SCAN+rVV10": 0.6, "HSE06+rVV10": -0.2, "rev-vdW-DF2": 1.7, "RPBE": 2.2, "spread_in_decades": 2.4}, "at_400_C": {"r²SCAN+rVV10": 6.1, "HSE06+rVV10": 5.7, "rev-vdW-DF2": 6.7, "RPBE": 7.0, "spread_in_decades": 1.3}}, "landing_from_above": {"height_A": 0.99, "nearest_neighbours_A": {"C": [2.0, 2.0]}, "guest_hirshfeld_moment_muB": 0.0, "guest_bader_charge_e": 0.06, "largest_move_of_a_sheet_atom_A": 2.03, "cell_moment_muB": {"r²SCAN+rVV10": 0.0, "HSE06+rVV10": 0.0, "rev-vdW-DF2": 0.0, "RPBE": 0.0}, "work_function_of_the_upper_face_eV": 4.26}, "top_of_the_path": {"height_A": 0.6, "nearest_neighbours_A": {"H": [2.02], "C": [2.06, 2.09, 2.26]}, "guest_hirshfeld_moment_muB": 0.0, "guest_bader_charge_e": 0.16, "largest_move_of_a_sheet_atom_A": 1.46, "cell_moment_muB": {"r²SCAN+rVV10": 0.0, "HSE06+rVV10": 0.0, "rev-vdW-DF2": 0.0, "RPBE": 0.0}, "work_function_of_the_upper_face_eV": 4.19, "energy_of_bending_the_sheet_alone_eV": 1.57}, "path": {"about": "From above to below, in r²SCAN+rVV10, without the finer mesh. Energies count from the landing from above, and the images' include the smearing's entropy.", "steps": [{"minimum_eV": 0.0, "height_A": 0.99, "nearest_neighbours_A": {"C": [2.0, 2.0]}}, {"hop": "climbed", "top_eV": 0.95, "images_height_A": [0.99, 0.74, 0.6, 0.38, 0.55, 0.23, -0.64], "images_eV": [0.0, 0.13, 0.95, 0.62, 0.38, 0.37, 0.36], "images_cell_moment_muB": [0, 0, 0, 0, 0, 0, 0]}, {"minimum_eV": 0.37, "height_A": -0.64, "nearest_neighbours_A": {"C": [1.97, 2.02]}}, {"hop": "a copy of another by symmetry", "top_eV": 0.95, "images_height_A": [-0.64, -0.47, -0.39, -0.6, -0.73, -0.99], "images_eV": [0.36, 0.41, 0.62, 0.95, 0.19, 0.0], "images_cell_moment_muB": [0, 0, 0, 0, 0, 0]}, {"minimum_eV": 0.0, "height_A": -0.99, "nearest_neighbours_A": {"C": [2.0, 2.0]}}], "crosses_this_far_from_the_axis_A": 0.9, "higher_paths_tops_eV": [1.0, 1.83]}, "structures": {"about": "Cartesian positions in Å, from r²SCAN+rVV10, of the guest and of 24 of the sheet's atoms about its way.", "cell": [[14.728, 0.0, 0.0], [-7.364, 12.755, 0.0], [0.0, 0.0, 14.0]], "empty": ["C -1.37 2.21 0.92", "C -1.26 3.55 0.54", "C 1.23 -2.29 -0.92", "C 2.45 -2.87 -0.54", "C 2.52 0.05 -0.02", "C 3.68 -0.70 -0.20", "C 1.30 2.16 0.02", "C 2.51 1.45 0.00", "C 1.24 3.54 0.20", "C 3.68 -2.13 -0.35", "C -3.67 -0.69 0.25", "C -3.65 -2.11 0.00", "C -2.43 -2.83 -0.25", "C -2.55 0.05 0.67", "C -2.54 1.46 0.68", "C 0.00 -4.30 -0.33", "C -1.23 -2.23 -0.67", "C -0.01 -2.93 -0.68", "H -1.23 -1.19 -0.97", "H -1.65 -0.47 0.97", "H -0.54 1.70 1.38", "H 0.41 1.59 -0.18", "H 1.58 -0.44 0.17", "H 1.20 -1.31 -1.38"], "landing_from_above": ["Pt 1.10 -0.63 0.48", "C -1.32 2.18 0.71", "C -1.25 3.53 0.38", "C 1.18 -2.21 -0.76", "C 2.47 -2.88 -0.50", "C 2.50 0.08 -0.76", "C 3.73 -0.70 -0.50", "C 1.32 2.22 -0.45", "C 2.51 1.52 -0.45", "C 1.24 3.56 -0.02", "C 3.70 -2.13 -0.46", "C -3.68 -0.69 0.38", "C -3.67 -2.12 0.20", "C -2.47 -2.85 -0.02", "C -2.55 0.05 0.71", "C -2.52 1.46 0.64", "C -0.02 -4.29 -0.12", "C -1.27 -2.25 -0.45", "C -0.06 -2.93 -0.44", "H -1.27 -1.23 -0.80", "H -1.63 -0.44 0.98", "H -0.43 1.63 0.98", "H 0.43 1.72 -0.81", "H 2.09 -0.09 -1.76", "H 1.12 -1.76 -1.76"], "top_of_the_path": ["Pt 0.04 -0.98 0.18", "C -1.30 2.19 0.74", "C -1.23 3.55 0.42", "C 1.18 -2.29 -0.98", "C 2.46 -2.87 -0.54", "C 2.53 0.14 -0.64", "C 3.68 -0.67 -0.41", "C 1.33 2.25 -0.41", "C 2.51 1.52 -0.35", "C 1.25 3.57 0.01", "C 3.66 -2.12 -0.43", "C -3.65 -0.69 0.31", "C -3.65 -2.12 0.11", "C -2.46 -2.85 -0.15", "C -2.51 0.05 0.68", "C -2.48 1.46 0.63", "C -0.01 -4.33 -0.26", "C -1.28 -2.26 -0.76", "C -0.05 -3.04 -0.76", "H -1.49 -1.59 -1.60", "H -1.65 -0.49 1.15", "H -0.40 1.65 1.03", "H 0.44 1.73 -0.73", "H 1.73 -0.18 -1.26", "H 1.23 -1.74 -1.93"]}, "run_times": ["relaxation with r²SCAN+rVV10 in our DFT code (2 atoms): 4 s on 8 vCPUs (AMD EPYC).", "starting structures, relaxed by the learned potential PET-MAD-S 1.6 (74 atoms): 132 s on 4 vCPUs (AMD EPYC).", "r²SCAN+rVV10 relaxations in our DFT code, with searches for lower electronic states, 24 runs (74 to 75 atoms): 199 to 1,053 s each on 16 vCPUs (AMD EPYC, Intel Xeon).", "a search for resting places and paths, by the learned potential PET-MAD-S 1.6 (75 atoms): 1,410 s on 8 vCPUs (AMD EPYC).", "r²SCAN+rVV10 climbing elastic band in our DFT code, with a search for lower electronic states at its top, 5 runs (75 atoms): 519 to 1,838 s each on 16 vCPUs (AMD EPYC, Intel Xeon).", "single points in our DFT code, with searches for lower electronic states, by r²SCAN+rVV10, rev-vdW-DF2, RPBE, 4 runs (1 to 75 atoms): 229 to 782 s each on 16 vCPUs (AMD EPYC).", "HSE06+rVV10 single point in our DFT code, started from r²SCAN+rVV10's, with searches for lower electronic states, 3 runs (1 to 75 atoms): 39 to 46 s each on one H200.", "HSE06+rVV10 single point in our DFT code, started from r²SCAN+rVV10's, with searches for lower electronic states (75 atoms): 34 s on one H100.", "single points in our DFT code, with searches for lower electronic states, by r²SCAN+rVV10 (74 atoms): 211 s on 16 vCPUs (AMD EPYC).", "r²SCAN+rVV10 relaxation of the solid metal in our DFT code (1 atoms): 10 s on 8 vCPUs (AMD EPYC)."]}